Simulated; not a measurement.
{"formula": "Ca5(PO4)3F", "space_group": "P6_3/m", "property": "effective masses", "method": {"name": "r²SCAN without spin–orbit coupling or phonons, as the bare bands' conductivity masses, averaged over each edge's carriers at 300 K", "program": "The DFT code and BoltzTraP2 26.3.1", "known_error": "We have no test on bands as narrow as its holes', whose masses depend strongly on the functional, and whose real carriers often hop as small polarons, while in our tests the electrons' masses of 12 semiconductors were 8% off HSE06's."}, "notes": ["A carrier's mass is the harmonic mean over directions.", "The distance to the next band is the least at one k-point, among the states within 0.1 eV of the edge.", "Coordinates of k are in the reciprocal axes of the conventional cell.", "The remaining notes are on the crystal's structure and ground state.", "The gap in r²SCAN is typically 20 to 30% too narrow, by our tests."], "structure": {"cell": {"a": 9.365, "c": 6.869}, "sites": [["Ca", "4f", "1/3", "2/3", 0.0009], ["Ca", "6h", 0.0053, 0.2478, 0.25], ["P", "6h", 0.3986, 0.3686, 0.25], ["O", "6h", 0.1576, 0.6727, 0.25], ["O", "6h", 0.5333, 0.1225, 0.25], ["O", "12i", 0.0856, 0.3415, 0.5696], ["F", "2a", 0, 0, 0.25]], "relaxed_in": "r²SCAN", "starting_structure": "a measured one from the Crystallography Open Database"}, "values": {"electron_mass_mₑ": 0.55, "electron_masses_by_direction_mₑ": {"in the ab plane": 0.56, "along c": 0.54}, "electron_density_of_states_mass_mₑ": 0.54, "effective_density_of_conduction_states_at_300_K_per_cm3": 1e+19, "conduction_bottom_at": "Γ", "distance_to_the_next_conduction_band_eV": 0.54, "hole_mass_mₑ": 11, "hole_masses_by_direction_mₑ": {"in the ab plane": 16, "along c": 6.9}, "hole_density_of_states_mass_mₑ": 12, "effective_density_of_valence_states_at_300_K_per_cm3": 1e+21, "valence_top_at": "near k = (0.16, 0.16, 0)", "distance_to_the_next_valence_band_eV": 0.0}, "ground_state": {"method": "r²SCAN", "program": "dft", "energy_above_hull_meV_per_atom": 0, "magnetic_order": "none"}, "run_times": {"this_property": ["r²SCAN single point with band energies, 5 runs (42 atoms, 36 k-points): from 13 s (bands at 20 k-points) to 52 s (bands at 320 k-points) on 16 vCPUs (AMD EPYC), summing to 2.9 min.", "r²SCAN single point with band energies (42 atoms, 36 k-points, bands at 1 k-point): 21 s on 4 vCPUs (AMD EPYC).", "BoltzTraP2, band interpolation and Boltzmann transport (42 atoms, 13 bands, 193 irreducible k-points): 7 s on 4 vCPUs (Intel Xeon).", "Together these used 48 vCPU-minutes."]}}